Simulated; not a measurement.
{"formula": "CaYSc2", "space_group": "P4mm", "property": "relaxed structure and formation energy", "method": {"name": "r²SCAN", "program": "dft", "known_error": "On alloys and other crystals with few anions or none in our tests, it missed measured formation enthalpies by 0.05 eV per atom and volumes by 1.5% on average. Its competing phases and elements may have used any of our builds. Put on one zero, their energies agreed within 0.13 meV per atom in nine of ten, but about one magnetic run in fifty ended in another state."}, "notes": ["A learned potential took the relaxation's first steps, and DFT finished it. No distortion of lower symmetry was looked for, except any that an order of spins or orbitals brings, so the crystal may be unstable against one.", "The hull is built from a list of measured and predicted phases of these elements, in the same method. Most of those were relaxed by a learned potential and then loosely by DFT, which in a few left the potential's cell as it was.", "In our tests the cohesive energies of 22 transition metals missed by 0.4 eV per atom on average, and a compound carries its elements' errors in proportion.", "The states at the Fermi level are averaged over about 0.1 eV.", "A label such as Sc1 counts that element's sites, in the structure's order.", "Our list of phases has no other structure of this formula, so none was compared.", "r²SCAN can give a metal moments that are too large, or that the real one lacks, and can choose the wrong order."], "values": {"formation_energy_eV_per_atom": 0.105, "energy_above_hull_meV_per_atom": 105, "cohesive_energy_eV_per_atom": 3.46, "band_gap_eV": 0.0, "states_at_fermi_level_per_eV_per_atom": 0.44, "unenhanced_sommerfeld_coefficient_mJ_per_K2_per_mol_of_atoms": 1.04, "density_g_per_cm3": 2.91, "volume_Å3_per_atom": 31.22, "magnetic_order": "ferrimagnetic", "kind_of_order_is_decided_in_this_method": true, "net_moment_μB_per_formula_unit": 0.01, "dimensions_of_bonding": 3, "is_polar": true, "nearest_neighbours_Å": {"Sc–Sc": 3.17, "Y–Sc": 3.33, "Ca–Ca": 3.61}, "neighbours": {"Ca": "4 Ca at 3.61 Å, 4 Sc at 3.67 Å and 4 Y at 3.88 Å [cuboctahedron]", "Y": "4 Sc at 3.33 Å, 4 Y at 3.61 Å and 4 Ca at 3.88 Å", "Sc1": "8 Sc (4 at 3.17 and 4 at 3.61 Å) and 4 Y at 3.33 Å [distorted cuboctahedron]", "Sc2": "8 Sc (4 at 3.17 and 4 at 3.61 Å) and 4 Ca at 3.67 Å"}, "lowest_mixture_of_other_formulas": [{"formula": "Sc", "share_of_atoms": 0.5}, {"formula": "Ca", "share_of_atoms": 0.25}, {"formula": "Y", "share_of_atoms": 0.25}], "energy_above_that_mixture_meV_per_atom": 105}, "structure": {"cell": {"a": 3.605, "c": 9.607}, "sites": [["Ca", "1a", 0, 0, 0], ["Y", "1b", 0.5, 0.5, 0.305], ["Sc", "1a", 0, 0, 0.5281], ["Sc", "1b", 0.5, 0.5, 0.7247]], "relaxed_in": "r²SCAN", "before_relaxation": {"source": "a calculated one from the Alexandria database", "space_group": "P4mm", "cell": {"a": 3.758, "c": 8.695}, "sites": [["Ca", "1a", 0, 0, 0], ["Y", "1b", 0.5, 0.5, 0.3147], ["Sc", "1a", 0, 0, 0.538], ["Sc", "1b", 0.5, 0.5, 0.7221]]}}, "notes_on_the_results": {"notes": ["The formation energy is relative to fcc Ca, hcp Y (ferromagnetic in r²SCAN, unlike the real metal; the moments lower that metal by about 40 meV per Y atom) and hcp Sc (ferromagnetic in r²SCAN, unlike the real metal; the moments lower that metal by about 40 meV per Sc atom)."]}, "run_times": {"relaxation_and_ground_state": ["The learned potential PET-MAD, first guess at the structure, which DFT may not use (4 atoms): 18 s on 4 vCPUs (AMD EPYC).", "r²SCAN single point, 15 runs: from 11 s (4 atoms, 384 k-points, light settings) to 80 s (8 atoms, 196 k-points, spin-polarised, light settings) on 4 vCPUs (Intel Xeon), summing to 10 min.", "r²SCAN single point (16 atoms, 96 k-points, spin-polarised, light settings): 23 s on 16 vCPUs (Intel Xeon).", "r²SCAN relaxation, 2 runs (4 atoms, spin-polarised): 45 s (294 k-points, 6 steps) and 47 s (300 k-points, 4 steps) on 4 vCPUs (Intel Xeon).", "r²SCAN relaxation (4 atoms, 1,620 k-points, spin-polarised, 4 steps): 24 s on 16 vCPUs (AMD EPYC).", "r²SCAN single point, 8 runs (8 atoms, spin-polarised, light settings): from 75 s to 6.8 min (both of those: 192 k-points) on 4 vCPUs (Intel Xeon), summing to 30 min.", "r²SCAN single point with band energies (4 atoms, 1,620 k-points, bands at 178 k-points, spin-polarised): 29 s on 16 vCPUs (Intel Xeon).", "Together these used 3.1 vCPU-hours."]}}